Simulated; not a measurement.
{"formula": "CdNp4O12", "space_group": "C2/m", "property": "relaxed structure and formation energy", "method": {"name": "r²SCAN+U (U = 1 eV on Np)", "program": "dft", "known_error": "On 18 oxides and halides of Np and Pu in our tests, each left out of the fit of its elements' energies, it missed measured formation enthalpies by 0.04 eV per atom on average, but, partly against estimated enthalpies, it put some halides 0.05 to 0.27 too low."}, "notes": ["A learned potential took the relaxation's first steps, and DFT finished it. No distortion of lower symmetry was looked for, except any that an order of spins or orbitals brings, so the crystal may be unstable against one.", "The values with spin–orbit coupling rest on a further run, with no atom moved and the spins started along c. All the others leave it out.", "The hull is built from a list of measured and predicted phases of these elements, in the same method. Most of those were relaxed by a learned potential and then loosely by DFT, which in a few left the potential's cell as it was.", "The energies of the metals with a U, and of O₂, F₂ and Cl₂, each have a shift that is fitted to measured formation enthalpies.", "A label such as Np1 counts that element's sites, in the structure's order.", "The formation energy is relative to hcp Cd, Np's fitted energy and O₂'s fitted energy.", "Our list of phases has no other structure of this formula, so none was compared.", "The moments on neptunium are the spins alone, without the orbital moment, which opposes the spin and is usually as large or larger. The real moments on neptunium, and their order, may be quite different, or they may vanish.", "Neptunium has no stable isotope, so this crystal is radioactive.", "The formation energy isn't corrected for spin–orbit coupling.", "In our tests on NpO₂ and PuO₂, the gap in r²SCAN+U was 0.9 to 1.4 eV too narrow (against the measured gaps in McCleskey et al., J. Appl. Phys. 113, 013515, 2013).", "With spin–orbit coupling a gap in r²SCAN+U is usually too narrow, so it needn't be nearer the real one than the gap without.", "r²SCAN+U can choose the wrong magnetic order, or give one to a crystal that really has none.", "With a U, an order of the f orbitals can distort a crystal far more than it really does."], "caution": "Some of these results are doubtful; see the notes after them.", "values": {"formation_energy_eV_per_atom": -2.766, "energy_above_hull_meV_per_atom": 88, "band_gap_eV": 1.47, "gap_is_direct": true, "least_direct_gap_eV": 1.47, "density_g_per_cm3": 7.62, "volume_Å3_per_atom": 16.05, "magnetic_order": "antiferromagnetic", "kind_of_order_is_decided_in_this_method": true, "net_moment_μB_per_formula_unit": 0.0, "band_gap_with_spin_orbit_eV": 0.96, "dimensions_of_bonding": 3, "is_polar": false, "nearest_neighbours_Å": {"Np–O": 2.05, "Cd–O": 2.26}, "neighbours": {"Cd": "8 O (4 at 2.26 and 4 at 2.89 Å) [distorted CdO₈ cube; 4 more O at 3.30 to 3.39 Å]", "Np1": "6 O (2 at 2.05 and 4 at 2.07 Å) [NpO₆ octahedron, angles 87 to 93°]", "Np2": "6 O (2 at 2.06, 2 at 2.09 and 2 at 2.27 Å) [NpO₆ octahedron, uneven bonds, angles 83 to 97°]", "O1 and O2": "2 Np at 2.06 to 2.07 Å (154 to 156° apart)", "O3": "2 Np at 2.05 and 2.27 Å and 1 Cd at 2.26 Å", "O4": "2 Np at 2.07 and 2.09 Å (157° apart) and 1 Cd at 2.89 Å"}, "shortest_distances_of_other_pairs_Å": {"Cd–Np": 3.48}, "lowest_mixture_of_other_formulas": [{"formula": "Np2O5", "space_group": "C2/c", "share_of_atoms": 0.412, "formation_energy_eV_per_atom": -3.232, "structure_is_from": "the Materials Project"}, {"formula": "CdNpO4", "space_group": "Cmmm", "share_of_atoms": 0.353, "formation_energy_eV_per_atom": -2.417, "structure_is_by_analogy": true}, {"formula": "NpO3", "space_group": "I4/mcm", "share_of_atoms": 0.235, "formation_energy_eV_per_atom": -2.846, "structure_is_by_analogy": true}], "energy_above_that_mixture_meV_per_atom": 88}, "structure": {"cell": {"a": 11.361, "b": 8.072, "c": 8.168, "beta": 133.25}, "sites": [["Cd", "2a", 0, 0, 0], ["Np", "4e", 0.25, 0.25, 0], ["Np", "4f", 0.25, 0.25, 0.5], ["O", "4i", 0.2808, 0, 0.5702], ["O", "4i", 0.2928, 0, 0.005], ["O", "8j", 0.0122, 0.1918, 0.8103], ["O", "8j", 0.2176, 0.2893, 0.7205]], "relaxed_in": "r²SCAN+U (U = 1 eV on Np)", "before_relaxation": {"source": "a calculated one from the Alexandria database", "space_group": "Immm", "cell": {"a": 8.184, "b": 8.216, "c": 8.287}, "sites": [["Cd", "2a", 0, 0, 0], ["Np", "8k", 0.25, 0.25, 0.25], ["O", "8l", 0, 0.2678, 0.2875], ["O", "8m", 0.2318, 0, 0.287], ["O", "8n", 0.1957, 0.2001, 0]]}}, "notes_on_the_results": {"notes": ["The crystal's relaxation began in space group Immm with 17 atoms in the primitive cell, and didn't keep that symmetry.", "Through its 8 O, Cd shares edges with 8 Np. Through its 6 O, each Np shares edges with 2 Cd, and corners with 6 Np (Np–O–Np 147 to 157°).", "Occupations of the f shells' natural orbitals, out of 1 for each spin, with U = 1 eV on Np: Np1, majority 1.00, 0.39, 0.35 × 2, 0.14 × 2, 0.13 and minority 0.27, 0.24, 0.23, 0.13 × 2, 0.12, 0.00; Np2, majority 0.99, 0.98, 0.34, 0.29, 0.13, 0.12, 0.08 and minority 0.19 × 2, 0.13, 0.09, 0.07, 0.05, 0.00. These 5f orbitals are found without spin–orbit coupling, which would mix them, so the real states are combinations of them.", "The electrons with a U may settle in several states, and this is the lowest that a search found in this cell. The orbitals with a U have less symmetry than the starting structure, and the atoms were free to follow.", "The band gap is direct, at the zone-boundary point k = (1, 0, 0). Here k is in the reciprocal axes of the conventional cell."]}, "run_times": {"relaxation_and_ground_state": ["The learned potential PET-OMat, first guess at the structure, which DFT may not use (17 atoms): 5 s on 4 vCPUs (AMD EPYC).", "r²SCAN+U single point, 7 runs (17 atoms): from 18 s (24 k-points, spin-polarised, light settings) to 1.7 min (32 k-points, spin-polarised) on 4 vCPUs, summing to 6.0 min.", "r²SCAN+U single point, 24 runs (spin-polarised): from 22 s (17 atoms, 100 k-points, light settings) to 10 min (34 atoms, 48 k-points, light settings) on 16 vCPUs, summing to 52 min.", "r²SCAN+U search for the lowest filling of the orbitals, 3 runs (17 atoms, spin-polarised, light settings): from 22 s (12 k-points) to 20 min (2×2×2 k-mesh) on 4 vCPUs, summing to 22 min.", "r²SCAN+U relaxation, 3 runs (17 atoms, spin-polarised): from 48 s (72 k-points, 4 steps) to 5.5 min (4×4×4 k-mesh, 20 steps) on 16 vCPUs (AMD EPYC), summing to 8.1 min.", "r²SCAN+U single point with band energies, 3 runs (17 atoms, spin-polarised): from 14 s (3×3×3 k-mesh, bands at 13 k-points) to 1.9 min (180 k-points, bands at 130 k-points) on 16 vCPUs, summing to 2.9 min.", "r²SCAN+U+SOC single point with band energies, 2 runs (17 atoms, 3×3×3 k-mesh): 89 s (bands at 13 k-points) and 6.9 min (with a search for the band edges over many further k-points) on 16 vCPUs (AMD EPYC).", "Together these used 21 vCPU-hours."]}}